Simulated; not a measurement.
{"formula": "Ho10Mn13C18", "space_group": "I-43m", "property": "Bader charges", "method": {"name": "r²SCAN, with Bader's analysis of the density", "program": "our DFT code", "known_error": "In our tests on ten compounds of lanthanides with 4f in the core, our DFT code's charge on the lanthanide was 0.03 to 0.08 e higher than VASP's, and no other element's differed by more."}, "notes": ["Sites are numbered by element in the order of the structure's list, and are given only where an element's atoms differ by 0.05 e or more.", "A range is over the atoms of one site, which the magnetic order or its distortion makes unlike.", "A Bader charge is not an oxidation state: in a salt it's usually smaller, and in an alloy it also counts how the atoms share the space.", "Our own script averages the atoms' charges, and gives any maximum of the density on a bond between two like atoms of a non-metal or metalloid to those atoms.", "Electrons between the atoms, as in an electride, count as an atom's unless the density has a maximum there.", "The remaining notes are on the crystal's structure and ground state.", "Ho is calculated as trivalent, with its 4f electrons held in the core, so their moment and levels are left out. Its PAW file is pslibrary's, regenerated with an added f projector that was set by agreement with VASP.", "A non-collinear magnetic order, of which none was calculated, may be lower.", "r²SCAN can give a metal moments that are too large, or that the real one lacks, and can choose the wrong order."], "caution": "The crystal's structure or ground state is in some doubt; see the notes after the results.", "values": {"mean_charges_e": {"Ho": 1.79, "Mn": 0.59, "C": -1.42}, "charges_of_unlike_sites_e": {"Mn1": 0.5, "Mn2": {"from": 0.56, "to": 0.63}, "C1": -1.07, "C2": -1.59}, "mean_basin_volumes_Å3": {"Ho": 14.0, "Mn": 11.3, "C": 12.8}}, "structure": {"cell": {"a": 10.107}, "sites": [["Ho", "8c", 0.2053, 0.2053, 0.2053], ["Ho", "12d", 0.25, 0.5, 0], ["Mn", "2a", 0, 0, 0], ["Mn", "24g", 0.0783, 0.0783, 0.7377], ["C", "12e", 0.4315, 0, 0], ["C", "24g", 0.2418, 0.2418, 0.4616]], "relaxed_in": "r²SCAN", "starting_structure": "a calculated one from the Materials Project"}, "ground_state": {"method": "r²SCAN", "program": "our DFT code", "energy_above_hull_meV_per_atom": 0, "magnetic_order_without_4f_moments": "ferrimagnetic", "kind_of_order_is_decided_in_this_method": false}, "notes_on_the_results": {"notes": ["The remaining notes are on the crystal's structure and ground state.", "The magnetic order is undecided, since the lowest states are too close to rank with confidence.", "In its magnetic order, a distortion shifts atoms by up to 0.05 Å, which is averaged out in the structure that is given."]}, "run_times": {"this_property": ["Our DFT code, r²SCAN single point with Bader charges (41 atoms, 6×6×6 k-mesh, spin-polarised): 6.0 min on 16 vCPUs (Intel Xeon)."]}}